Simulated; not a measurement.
{"material": "amorphous C₃₈H₃₃Si₂₉ at 2.379 g/cm³", "nominal_atomic_percent": {"C": 38.0, "H": 33.0, "Si": 29.0}, "how_its_cells_were_made": "Learned potentials (NEPs) cooled 6 melts of about 128 atoms (starting temperature 3400 to 4000 K) at 7.5 to 32 K/ps, at the stated density. Of several coolings of each, the amorphous one of lowest energy was annealed by the learned potential PET-MAD. The amorphous ones were 6 from the NEP fitted to PBEsol. VASP, in r²SCAN+rVV10 without spin, then relaxed each glass's atoms at 0 K. Springs hindered gas molecules from forming while it was hot. The density is an input. So fast a quench leaves far more dangling bonds than a real film has, and the composition may really crystallise or unmix.", "cell": "Number 1 of 6. One cell's values scatter about the glass's.", "atoms_in_the_cell": {"C": 49, "H": 42, "Si": 37}, "structure": {"method": "A learned potential's quench, last relaxed in r²SCAN+rVV10 by our DFT code.", "cubic_cell_side_angstrom": 10.524, "positions_angstrom": {"C": [[5.11, 5.16, 6.83], [1.63, 0.52, 2.81], [6.53, 6.67, 8.84], [3.91, 5.62, 4.17], [7.4, 2.42, 1.62], [6.54, 3.5, 4.61], [10.14, 9.86, 0.65], [3.41, 2.49, 7.83], [8.82, 4.84, 2.83], [3.34, 0.04, 6.55], [4.87, 0.03, 9.33], [10.0, 4.21, 5.43], [10.42, 2.38, 0.93], [0.85, 7.82, 2.6], [3.69, 9.44, 3.76], [7.66, 3.87, 7.71], [2.04, 0.55, 10.26], [8.62, 7.26, 1.13], [10.09, 6.01, 8.19], [0.95, 9.2, 5.26], [2.56, 3.4, 0.16], [5.98, 8.51, 6.0], [0.34, 10.11, 8.08], [8.4, 1.33, 9.39], [3.0, 6.19, 1.64], [2.52, 5.25, 8.12], [2.16, 5.14, 6.65], [8.86, 9.15, 3.53], [7.01, 9.99, 0.99], [5.07, 4.2, 2.11], [1.65, 7.82, 9.87], [4.48, 1.41, 1.52], [8.95, 1.33, 6.62], [1.16, 1.64, 5.81], [0.42, 5.41, 0.72], [6.07, 1.14, 6.83], [4.01, 2.25, 4.51], [5.15, 4.13, 9.76], [1.34, 3.9, 3.07], [8.45, 4.37, 10.22], [9.17, 1.9, 3.8], [3.65, 7.61, 6.67], [0.87, 6.57, 3.61], [0.32, 2.82, 8.48], [5.71, 5.62, 2.0], [3.91, 8.99, 1.24], [6.46, 0.58, 3.76], [8.57, 10.5, 5.91], [4.47, 8.67, 2.66]], "H": [[7.47, 7.22, 8.68], [7.93, 8.56, 3.59], [1.31, 8.26, 5.71], [7.48, 5.81, 5.75], [6.12, 7.13, 9.76], [8.99, 4.58, 5.63], [6.02, 5.87, 0.98], [0.77, 3.04, 7.5], [1.61, 2.99, 3.6], [5.53, 8.93, 2.69], [5.93, 3.55, 2.09], [7.62, 7.33, 1.56], [2.76, 7.7, 7.29], [9.92, 6.27, 7.14], [7.35, 9.33, 1.79], [9.24, 7.75, 5.94], [5.88, 0.37, 9.59], [2.6, 4.37, 10.18], [5.98, 10.15, 3.97], [6.48, 8.14, 5.09], [3.39, 5.5, 0.91], [9.44, 6.69, 8.76], [0.43, 5.2, 10.16], [8.28, 5.65, 3.35], [2.87, 8.68, 1.28], [6.6, 5.66, 2.61], [1.98, 4.13, 6.27], [6.27, 9.41, 0.45], [7.21, 9.58, 8.1], [0.09, 4.56, 6.24], [0.89, 6.93, 4.63], [8.4, 9.08, 9.38], [8.51, 7.6, 0.1], [6.8, 3.09, 1.0], [4.99, 9.5, 9.05], [10.09, 9.41, 7.74], [4.83, 5.09, 10.2], [1.34, 5.78, 6.32], [9.83, 1.91, 2.92], [4.35, 8.3, 0.51], [1.04, 1.07, 3.56], [2.74, 7.94, 9.72]], "Si": [[6.76, 4.55, 6.17], [8.46, 10.22, 10.33], [9.61, 9.04, 5.27], [0.93, 9.59, 9.76], [6.96, 9.95, 6.71], [0.75, 0.77, 1.15], [1.45, 10.45, 6.54], [1.76, 9.29, 3.54], [5.43, 7.04, 7.27], [6.87, 4.73, 9.21], [5.82, 1.8, 5.03], [9.41, 4.24, 8.59], [9.75, 8.55, 1.99], [3.69, 5.9, 5.91], [1.48, 6.95, 1.05], [3.79, 0.15, 0.32], [4.77, 3.94, 3.92], [7.93, 3.23, 3.26], [8.71, 2.57, 0.29], [9.12, 5.46, 1.08], [4.4, 6.75, 2.69], [3.5, 0.92, 3.16], [4.11, 4.22, 8.18], [7.54, 1.99, 7.69], [1.31, 6.37, 8.76], [8.25, 0.32, 4.09], [1.07, 3.72, 1.25], [4.45, 0.91, 7.76], [4.3, 3.19, 0.76], [4.13, 9.11, 5.65], [2.94, 1.88, 6.01], [10.42, 4.9, 3.75], [10.02, 2.32, 5.42], [2.04, 2.27, 9.28], [6.3, 0.95, 1.91], [2.34, 5.44, 3.2], [9.9, 1.21, 8.21]]}}, "density": {"method": "It's an input.", "g_per_cm3": 2.38}, "pressure": {"method": "The static pressure at that density, in r²SCAN+rVV10 by our DFT code.", "known_error": "It was within 1.5 GPa of VASP's in 19 films. It depends on the quench, and isn't a prediction of a deposited film's stress.", "gpa": -0.1}, "thermal_conductivity": {"method": "Calculated by the harmonic theory of Allen and Feldman, in r²SCAN+rVV10 without spin, by our plane-wave PAW DFT code. That relaxed the cell's atoms again at its volume, to 0.003 eV/Å, and found its force constants by perturbation theory, at 500 eV and the k-point (¼, ¼, ¼). They were interpolated to 4×4×4 wavevectors. The long-ranged forces of the Born charges are left out in this cell, where the filled and empty levels at that k-point, which may be a defect's, lie within 0.5 eV, and the levels there are smeared by 0.05 eV. A mode's diffusivity sums its couplings to the others by the heat flux, and we gave that sum's delta function a Gaussian's standard deviation of 1.8 meV, which is four spacings of the lower half of the modes. The modes have Bose–Einstein statistics, and the structure is frozen at every temperature. Anharmonicity, the long free paths of sound waves, any electrons' heat and a film's interfaces are left out.", "known_error": "It failed its check, and can read far too low. For 17 films of silicon nitride, silicon and carbon at room temperature, it gave a median 0.7 of the measured value, and 0.4 to 1.0 for eight in ten. It told them apart no better than one constant does. Hydrogenated silicon came out at a third of the measured value, and a bulk diamond-like carbon at under a tenth. Three carbon films read 0.8 to 1.5 at room temperature, and 0.4 to 0.9 at 100 K.", "cautions": ["Some of these results are doubtful; see the notes after them."], "at_300_k_w_per_m_k": 1.02, "along_x_y_and_z_at_300_k_w_per_m_k": [1.06, 0.923, 1.08], "by_temperature_w_per_m_k": {"100 K": 0.436, "150 K": 0.663, "200 K": 0.824, "250 K": 0.938, "300 K": 1.02, "400 K": 1.13, "500 K": 1.19, "600 K": 1.23}, "notes_on_the_results": {"cautions": ["In this cell, halving or doubling the Gaussian changes the value at 300 K by 12%.", "In this cell, halving or doubling the Gaussian changes the value at 100 K by 27%."]}}, "run_times": ["r²SCAN+rVV10 relaxation, perturbation theory and Allen–Feldman sums in our DFT code (128 atoms): 653 s on 16 vCPUs (AMD EPYC)."]}